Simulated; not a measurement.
{"formula": "Sc2MnSi", "space_group": "Amm2", "property": "electric field gradients and quadrupole couplings", "method": {"name": "r²SCAN", "program": "dft", "known_error": "In our tests on 74 crystals, none a known magnet or with a U, 83 quadrupole couplings lay typically 10% from the measured ones, but small ones can be far off, and in four salts with nearly degenerate d orbitals Fe's Mössbauer splittings were mostly 1.6 to 3 times too large."}, "notes": ["The gradients are for atoms at rest. Vzz is the tensor's principal value of largest size. A coupling is the size of eQVzz/h, for the isotope's tabulated quadrupole moment Q (Stone, IAEA, INDC(NDS)-0833, 2021). A site's number counts its element's sites in the structure's order.", "The gradients are those of the magnetic state, whose order, uneven filling of the orbitals or slight distortion can give a site a gradient or an asymmetry that the structure's symmetry forbids. Where it makes a site's atoms differ, the largest is given. An NQR line leaves out the hyperfine field of that order, which would split it.", "The remaining notes are on the crystal's structure and ground state.", "r²SCAN can give a metal moments that are too large, or that the real one lacks, and can choose the wrong order."], "caution": "Some of these results are doubtful; see the notes after them.", "structure": {"cell": {"a": 4.128, "b": 3.477, "c": 10.485}, "sites": [["Sc", "2a", 0, 0, 0], ["Sc", "2b", 0.5, 0, 0.2982], ["Mn", "2a", 0, 0, 0.7159], ["Si", "2b", 0.5, 0, 0.5795]], "relaxed_in": "r²SCAN", "starting_structure": "a guess, made by putting other elements into a known structure and scaling its cell"}, "values": {"sites": {"Sc1": {"Vzz_1e21_V_per_m2": -1.2, "asymmetry": 0.82, "Vzz_axis": "along c (towards a neighbouring Mn)", "isotope": "45Sc", "quadrupole_coupling_size_MHz": 6.41, "highest_NQR_line_MHz": 1.27}, "Sc2": {"Vzz_1e21_V_per_m2": -0.68, "asymmetry": 0.64, "Vzz_axis": "along b", "isotope": "45Sc", "quadrupole_coupling_size_MHz": 3.63, "highest_NQR_line_MHz": 0.744}, "Mn": {"Vzz_1e21_V_per_m2": 4.24, "asymmetry": 0.09, "isotope": "55Mn", "quadrupole_coupling_size_MHz": 33.8, "highest_NQR_line_MHz": 10.1}, "Si": {"Vzz_1e21_V_per_m2": 3.77, "asymmetry": 0.32}}}, "ground_state": {"method": "r²SCAN", "program": "dft", "energy_above_hull_meV_per_atom": 96, "magnetic_order": "ferromagnetic"}, "notes_on_the_results": {"notes": ["At Mn and Si, a coarser mesh of k-points may change the gradient by up to a quarter, or by 0.04 × 10²¹ V/m² where it is small.", "Where the asymmetry is near 1, Vzz's sign and axis say little.", "The remaining notes are on the crystal's structure and ground state.", "The crystal's relaxation moved far from the starting structure."]}, "run_times": {"this_property": ["r²SCAN single point with electric field gradients, 2 runs (4 atoms, spin-polarised): 50 s (5,400 k-points) and 2.4 min (13,068 k-points) on 16 vCPUs (AMD EPYC)."]}}